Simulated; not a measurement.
{"formula": "C30H24O4P2", "space_group": "P-1", "property": "relaxed structure and formation energy", "method": {"name": "r²SCAN+rVV10", "program": "dft", "known_error": "On molecular and organic crystals with hydrogen in our tests, none with a Hubbard U, it put 14 formation energies 0.1 eV per atom below their measured enthalpies, and made volumes 5% too small, on average. Its competing phases and elements may have used any of our builds. Put on one zero, their energies agreed within 0.13 meV per atom in nine of ten, but about one magnetic run in fifty ended in another state."}, "notes": ["The hull is built from a list of measured and predicted phases of these elements, in the same method. Most of those were relaxed by a learned potential and then loosely by DFT, which in a few left the potential's cell as it was.", "The formation energy leaves out zero-point energy, which matters with so much hydrogen.", "The cohesive energy is relative to free atoms, and not to free molecules.", "An organic compound can lie far above the hull and still keep, since its bonds change only over high barriers.", "The groups are judged by their atoms' distances, and leave out bonds to metals.", "A label such as C1 counts that element's sites, in the structure's order.", "The formation energy is relative to graphite, H₂ molecules, black P (measured enthalpies usually start from red P or else from white P, which lies higher) and O₂ molecules.", "Our list of phases has no other structure of this formula, so none was compared.", "In a crystal of molecules, the gap in r²SCAN+rVV10 was typically 35 to 45% narrower than by G₀W₀ in our tests."], "structure": {"cell": {"a": 7.357, "b": 8.512, "c": 9.647, "alpha": 90.73, "beta": 92.87, "gamma": 96.63}, "sites": [["C", "2i", 0.009, 0.3261, 0.3633], ["C", "2i", 0.0231, 0.1952, 0.5831], ["C", "2i", 0.0639, 0.7882, 0.5462], ["C", "2i", 0.0804, 0.3748, 0.9491], ["C", "2i", 0.1031, 0.6147, 0.0851], ["C", "2i", 0.1668, 0.4256, 0.403], ["C", "2i", 0.1843, 0.4878, 0.0338], ["C", "2i", 0.1825, 0.2945, 0.6229], ["C", "2i", 0.253, 0.4105, 0.5327], ["C", "2i", 0.3321, 0.9576, 0.8638], ["C", "2i", 0.3925, 0.0829, 0.7793], ["C", "2i", 0.4076, 0.8158, 0.8541], ["C", "2i", 0.3981, 0.0776, 0.3243], ["C", "2i", 0.4591, 0.2023, 0.2401], ["C", "2i", 0.4716, 0.9351, 0.3144], ["H", "2i", 0.0318, 0.8952, 0.347], ["H", "2i", 0.0587, 0.6617, 0.7379], ["H", "2i", 0.188, 0.8646, 0.5776], ["H", "2i", 0.183, 0.7047, 0.1504], ["H", "2i", 0.2234, 0.5149, 0.3331], ["H", "2i", 0.2281, 0.9716, 0.9373], ["H", "2i", 0.3275, 0.4791, 0.0592], ["H", "2i", 0.2945, 0.0926, 0.3981], ["H", "2i", 0.3628, 0.718, 0.9195], ["H", "2i", 0.3743, 0.4888, 0.5664], ["H", "2i", 0.4045, 0.3146, 0.2476], ["H", "2i", 0.4247, 0.8374, 0.3802], ["P", "2i", 0.3095, 0.2723, 0.7835], ["O", "2i", 0.1603, 0.2453, 0.9003], ["O", "2i", 0.4549, 0.4062, 0.8084]], "relaxed_in": "r²SCAN+rVV10", "before_relaxation": {"source": "a measured one from the Crystallography Open Database", "space_group": "P-1", "cell": {"a": 7.367, "b": 8.711, "c": 9.79, "alpha": 91.33, "beta": 92.01, "gamma": 96.62}, "sites": [["C", "2i", 0.0165, 0.3248, 0.3689], ["C", "2i", 0.0287, 0.1973, 0.5838], ["C", "2i", 0.0565, 0.787, 0.5429], ["C", "2i", 0.0813, 0.379, 0.9475], ["C", "2i", 0.1004, 0.609, 0.0876], ["C", "2i", 0.173, 0.4226, 0.4076], ["C", "2i", 0.1828, 0.4859, 0.0342], ["C", "2i", 0.1868, 0.2947, 0.6239], ["C", "2i", 0.2575, 0.4085, 0.5351], ["C", "2i", 0.323, 0.9668, 0.8622], ["C", "2i", 0.3884, 0.0862, 0.7785], ["C", "2i", 0.3937, 0.8254, 0.8539], ["C", "2i", 0.4061, 0.0788, 0.3206], ["C", "2i", 0.4721, 0.1974, 0.2369], ["C", "2i", 0.4756, 0.9372, 0.3126], ["H", "2i", 0.0205, 0.8798, 0.3565], ["H", "2i", 0.0411, 0.6657, 0.7183], ["H", "2i", 0.1647, 0.8526, 0.5695], ["H", "2i", 0.1679, 0.684, 0.1474], ["H", "2i", 0.2222, 0.4989, 0.3471], ["H", "2i", 0.2304, 0.9817, 0.9248], ["H", "2i", 0.3071, 0.4756, 0.0572], ["H", "2i", 0.3138, 0.0944, 0.3832], ["H", "2i", 0.3493, 0.744, 0.9112], ["H", "2i", 0.3636, 0.4764, 0.5622], ["H", "2i", 0.4249, 0.2942, 0.2421], ["H", "2i", 0.43, 0.8559, 0.3696], ["P", "2i", 0.3108, 0.2737, 0.7818], ["O", "2i", 0.1614, 0.251, 0.897], ["O", "2i", 0.458, 0.4024, 0.8057]]}}, "values": {"formation_energy_eV_per_atom": -0.159, "energy_above_hull_meV_per_atom": 178, "cohesive_energy_eV_per_atom": 5.26, "band_gap_eV": 3.98, "gap_is_direct": false, "least_direct_gap_eV": 4.02, "density_g_per_cm3": 1.41, "volume_Å3_per_atom": 9.99, "magnetic_order": "none", "covalent_groups_of_non_metals_per_formula_unit": {"C30H24O4P2": 1}, "dimensions_of_bonding": 0, "is_polar": false, "nearest_neighbours_Å": {"C–H": 1.08, "C–C": 1.39, "C–O": 1.4, "P–O": 1.48}, "neighbours": {"C1, C2, C3, C5, C6, C7, C9, C10, C12, C13, C14 and C15": "1 H at 1.08 to 1.09 Å and 2 C at 1.39 to 1.40 Å (C–C–C 119 to 120°)", "C4": "2 C at 1.39 Å and 1 O at 1.40 Å", "C8 and C11": "2 C at 1.40 Å (120° apart) and 1 P at 1.79 Å", "H1, H2, H3, H4, H5, H6, H7, H8, H9, H10, H11 and H12": "1 C at 1.08 to 1.09 Å", "P": "2 O at 1.48 and 1.61 Å (116° apart) and 2 C at 1.79 Å", "O1": "1 C at 1.40 Å and 1 P at 1.61 Å (C–O–P 119°)", "O2": "1 P at 1.48 Å"}, "lowest_mixture_of_other_formulas": [{"formula": "C", "share_of_atoms": 0.392}, {"formula": "CH4", "space_group": "I-43m", "share_of_atoms": 0.264, "formation_energy_eV_per_atom": -0.258, "structure_is_from": "the Materials Project"}, {"formula": "C4H12P2O3", "space_group": "C2/c", "share_of_atoms": 0.233, "formation_energy_eV_per_atom": -0.635, "structure_is_from": "OQMD"}, {"formula": "CH5PO3", "space_group": "P2_1/c", "share_of_atoms": 0.111, "formation_energy_eV_per_atom": -1.091, "structure_is_from": "the Materials Project"}], "energy_above_that_mixture_meV_per_atom": 178}, "measured": ["Measured at 100 K: a = 7.367 Å, b = 8.711 Å, c = 9.790 Å, α = 91.33°, β = 92.01° and γ = 96.62° (Gholivand et al., RSC Adv., 2015; COD 7223221). The relaxed volume is 3.9% smaller. In the measured cell, the relaxed fractional coordinates put every atom but H within 0.14 Å of its measured place, and every H within 0.28 Å. A measured place of H is often rough, above all where it was found with X-rays, which hardly see H and put it too near the atom that it is bonded to."], "notes_on_the_results": {"notes": ["DFT reaches this structure both by itself and after a learned potential has taken the relaxation's first steps. No distortion of lower symmetry was looked for, except any that an order of spins or orbitals brings, so the crystal may be unstable against one.", "The strongest bonds, judged by their lengths, form separate C₃₀H₂₄P₂O₄ groups, and the shortest contact between those is H–O at 2.13 Å. Between atoms other than H it is C–O at 3.03 Å.", "No moments survive from a start with parallel spins.", "The band gap is indirect, from the zone-boundary point k = (0.5, −0.5, 0) to the zone-boundary point k = (0, 0.5, −0.5). The least direct gap lies at a point near k = (0.17, −0.5, 0.33). Here k is in the reciprocal axes of the conventional cell."]}, "run_times": {"relaxation_and_ground_state": ["The learned potential PET-MAD, first guess at the structure, which DFT may not use (60 atoms): 54 s on 4 vCPUs (AMD EPYC).", "r²SCAN+rVV10 single point, 2 runs (60 atoms, 18 k-points, spin-polarised): 12 to 15 s each on 16 vCPUs (AMD EPYC).", "r²SCAN+rVV10 relaxation, 3 runs (60 atoms): from 22 s (12 k-points, 11 steps) to 31 s (18 k-points, 14 steps) on 16 vCPUs (AMD EPYC), summing to 79 s.", "r²SCAN+rVV10 single point with band energies, 2 runs (60 atoms, 20 k-points): 24 s (bands at 61 k-points) and 32 s (bands at 95 k-points) on 16 vCPUs.", "Together these used 47 vCPU-minutes."]}}